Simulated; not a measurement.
{"formula": "Hf6MoIn5", "space_group": "Cmmm", "property": "optical response and colour of a metal", "method": {"name": "r²SCAN", "program": "dft", "known_error": "In our tests on 21 metals, its reflectance near 633 nm missed the measured one by 4 percentage points in the median, but by 19 to 28 in copper, TiN and AuAl₂, and in an earlier test by 38 in VN."}, "notes": ["The spectrum is that of independent particles, without local fields or spin–orbit coupling. The free electrons' damping isn't calculated, but taken as 0.1 eV. The transitions between bands are smeared by 0.1 eV, and their lifetimes, which would smooth peaks and dips, are left out.", "A reflectance is a flat surface's at normal incidence, and the colour is that of its mirror reflection in daylight. They and ε are means over polarisations. The film is free-standing and has that mean ε, and the sunlight is AM1.5G. The sphere is far smaller than the wavelength, and a value for a range is a mean over photon energy.", "The lowest plasmon is taken as the first energy at which ε₁ rises through zero with an ε₂ under 2, or under 5 if that zero is sharp. The strongest peak of energy loss can lie far higher. Over 8 eV ε₁ often grazes zero, so the plasmon can be many eV wide, and another zero could have counted. Its energy hasn't been tested against measurement."], "structure": {"cell": {"a": 4.397, "b": 13.433, "c": 8.475}, "sites": [["Hf", "4k", 0, 0, 0.2297], ["Hf", "8n", 0, 0.3365, 0.2395], ["Mo", "2b", 0.5, 0, 0], ["In", "2c", 0.5, 0, 0.5], ["In", "4i", 0, 0.1633, 0], ["In", "4j", 0, 0.1663, 0.5]], "relaxed_in": "r²SCAN", "starting_structure": "a calculated one from the Alexandria database"}, "values": {"unscreened_plasma_energy_of_free_electrons_eV": 2.74, "least_unscreened_plasma_energy_over_polarisations_eV": 2.69, "polarisation_of_plasmon_and_onset": "none, as they are those of the mean ε", "lowest_plasmon_eV": 14.23, "interband_onset_eV": null, "reflectance_percent": {"450 nm": 52, "550 nm": 51, "633 nm": 53, "650 nm": 53}, "permittivity_at_633_nm": {"ε1": 4.0, "ε2": 23}, "interband_ε2": {"0.5 eV": 69, "0.75 eV": 42, "1 eV": 35, "1.25 eV": 26, "1.5 eV": 22, "2 eV": 22, "3 eV": 17, "5 eV": 11}, "colour_CIELAB": {"L*": 77, "a*": 0, "b*": 0, "C*": 0}, "sunlight_absorbed_by_an_opaque_piece_percent": 45, "daylight_through_a_10_nm_film_percent": 21, "width_of_hyperbolic_range_eV": 0.0, "absorption_of_a_small_sphere_in_water_um2_per_um3": {"400 to 700 nm": 12, "700 to 1350 nm": 5.2}, "mean_interband_ε2_from_800_to_2500_nm": 35}, "ground_state": {"method": "r²SCAN", "program": "dft", "energy_above_hull_meV_per_atom": 53, "magnetic_order": "none"}, "notes_on_the_results": {"notes": ["The free electrons' plasma energy is 2.74 eV (2.8 along a, 2.7 along b and 2.7 along c). The mean ε₁ first rises through zero at 0.90 eV, but with an ε₂ of 38 that is too damped to count as a plasmon. The lowest zero that is sharp, or has little loss, is the plasmon at 14.23 eV.", "The mean ε₂ of the transitions between bands is already over 1 at 0.3 eV, the lowest energy that is looked at, so no onset is given. A clear window, in which it stays under 1 just above the plasmon, is looked for only where the plasmon lies under 5 eV.", "At 633 nm, depending on the polarisation, it reflects 52% along a, 55% along b and 52% along c, a contrast of 3 points.", "The absorption of a small sphere of it in water has no strong, clear peak between 0.5 and 5 eV, but rises to 48 μm² per μm³ by 5 eV. The sphere's plasmon needs ε₁ near −3.5 and a small ε₂.", "From 2.84 eV to 3.40 eV, ε₁ is negative for one polarisation and positive for another, and that is the widest of several such stretches. But to count as hyperbolic it has to be larger in size than ε₂ in both, and no such range is 0.05 eV wide. Within that stretch it comes nearest at 3.19 eV, where ε is −0.09 + 18i along a, 0.37 + 16i along b and −0.31 + 14i along c."]}, "run_times": {"this_property": ["r²SCAN single point with independent-particle optics (12 atoms, 240 k-points, 60-point k-mesh for the optics, 226 bands, k·p interpolation between the k-points): 3.8 min on 4 vCPUs (Intel Xeon)."]}}